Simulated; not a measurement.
{"formula": "CsZn2SbBr8", "space_group": "R-3", "property": "spin–orbit splittings at the band edges", "method": {"name": "r²SCAN with spin–orbit coupling", "program": "dft", "known_error": "In our tests on 11 semiconductors with no atom heavier than tellurium, r²SCAN's split-off energies were typically 5% under the measured ones (in Carrier and Wei, arXiv:cond-mat/0403409), while its gaps are usually too narrow, and its spin splittings have had only one test against measurement (Sakano et al., arXiv:1205.3005)."}, "notes": ["The bands, and so the gap, were made self-consistent with spin–orbit coupling, with no atom moved.", "The crystal has an inversion, which with time reversal keeps every level twofold, so no band's spins are split.", "Coordinates of k are in the reciprocal axes of the conventional cell.", "The remaining notes are on the crystal's structure and ground state.", "The gap of a halide in r²SCAN+rVV10 is typically 25 to 35% too narrow, by our tests.", "With spin–orbit coupling a gap in r²SCAN+rVV10 is usually too narrow, so it needn't be nearer the real one than the gap without."], "caution": "The crystal's structure or ground state is in some doubt; see the notes after the results.", "values": {"r²SCAN_gap_without_the_coupling_eV": 2.95, "r²SCAN_gap_with_the_coupling_eV": 2.71, "valence_top_at": "zone-boundary point k = (0, 0, 1.5)", "conduction_bottom_at": "zone-boundary point k = (0, 0, 1.5)", "valence_spin_splitting_meV": 0, "valence_spin_splitting_coefficient_α_eV_Å": 0, "conduction_split_off_energy_eV": 0.45, "conduction_spin_splitting_meV": 0, "conduction_spin_splitting_coefficient_α_eV_Å": 0}, "structure": {"cell": {"a": 6.726, "c": 29.121}, "sites": [["Cs", "3a", 0, 0, 0], ["Zn", "6c", 0, 0, 0.2514], ["Sb", "3b", 0, 0, 0.5], ["Br", "6c", 0, 0, 0.3312], ["Br", "18f", -0.0006, 0.3174, 0.1109]], "relaxed_in": "r²SCAN+rVV10", "starting_structure": "a calculated one from the Alexandria database"}, "ground_state": {"method": "r²SCAN+rVV10", "program": "dft", "energy_above_hull_meV_per_atom": 41, "magnetic_order": "none"}, "notes_on_the_results": {"notes": ["Without the coupling, the conduction edge at the zone-boundary point k = (0, 0, 1.5) has three levels within 284 meV. With it, the second pair of levels there lies 401 meV higher than the first, and the third 619 meV higher. That fits one threefold level which the crystal field has split, with a split-off energy of 449 meV, though the levels' orbitals weren't examined.", "Without the coupling, the valence edge isn't a threefold level that lies clear of the other bands, so it gets no split-off energy.", "The remaining notes are on the crystal's structure and ground state.", "The crystal's relaxation moved far from the starting structure."]}, "run_times": {"this_property": ["r²SCAN single point, 2 runs (12 atoms): 11 s (32 k-points) and 19 s (108 k-points) on 4 vCPUs (Intel Xeon).", "r²SCAN single point with band energies (12 atoms, 32 k-points, bands at 52 k-points): 9 s on 16 vCPUs (Intel Xeon).", "r²SCAN single point with band energies (12 atoms, 32 k-points, bands at 18 k-points): 18 s on 4 vCPUs (Intel Xeon).", "r²SCAN+SOC single point with band energies (12 atoms, 32 k-points, with a search for the band edges over many further k-points): 8 s on 16 vCPUs (Intel Xeon).", "Together these used 7.7 vCPU-minutes."]}}